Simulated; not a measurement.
{"material": "amorphous SiO₂/largely crystalline HfO₂ with an oxide layer of Hg, at 3.6×10¹⁴ cations/cm²", "family": "thinner and thicker dipole layers between amorphous silica and largely crystalline hafnia", "design": {"dopant": "Hg", "codopant": null, "share": 50, "cations": 4}, "added_cations_1e14_per_cm2": {"Hg": 3.63}, "method": "Learned potentials made this structure. NEP89 quenched the two films, and PET-MAD relaxed them, and then, with every mass set to 25 u, melted the middle of the stack at 5000 K, held it at 3200 K for 4.5 ps, cooled it to 1400 K in 9 ps and then to 100 K, and relaxed it. r²SCAN at 500 eV (PAW, Γ point, dipole correction) then relaxed it for up to 12 steps, towards 0.12 eV/Å. Atoms tagged 0 stayed where the potentials put them, and those tagged 2 moved as one body. The undoped stacks' and crystalline oxides' values were calculated beforehand in the DFT code, with the same PAW files. A threshold shift is the vacuum step of a blank, which is the same stack with a layer of HfO₂, less this stack's. The blank's layer has as many cations as this one. What HSE06 adds to the blank is taken from a blank with eight. No cell was tested for whether bonds still join the silica to the hafnia.", "check_against_measurements": "At this dose the method failed its check. With La, Al and Y, mean shifts from the blank were 0.165 V off, where predicting no shift gives 0.166, though the three came out in the measured order. From the stack with no layer, which wasn't the check's zero, they were 0.05 V off. The measured values were interpolated or scaled from other doses, and the other elements and quantities are unchecked at this one. No measured shift was compared for Hg.", "limits": "There is no silicon channel, gate metal or fixed charge, and the layer was put at the interface by hand. The potentials have no explicit long-range electrostatics. PET-MAD's energies favour large dipoles more than r²SCAN's do, so it probably exaggerates differences between layers. The slab's free faces can set its gap. The melt's height is fixed by an assumed volume for each oxide, which the added thickness mostly repeats.", "note": "This is one small glass. Its step scatters from glass to glass by 0.6 to 1.2 V, depending on the layer, so only the mean of many is a prediction. A state's shares are as the DFT code divides it among the atoms, and another division would give other shares.", "zero_of_the_shifts": "The blank only adds HfO₂ to HfO₂, which should shift nothing, yet its vacuum step lies 0.21 ± 0.05 V from that of the stack with no layer, for an unknown cause. So the zero of these shifts is unsure by about that much, and those from the blank were mostly more negative than the measured ones.", "threshold_shift_of_all_cells_V": {"mean": -0.625, "standard_error": 0.087, "cells": 96, "mean_from_the_stack_with_no_layer": -0.365}, "r2SCAN": {"vacuum_step_hafnia_less_silica_eV": -0.033, "slab_gap_eV": 0.574, "highest_filled_state_shares": {"Si": 0.0, "O": 0.96, "Hf": 0.04, "Hg": 0.0}, "lowest_empty_state_shares": {"Si": 0.01, "O": 0.37, "Hf": 0.02, "Hg": 0.59}, "threshold_shift_V": -1.199, "largest_force_left_eV_per_angstrom": 0.344, "dopants": {"Hg": {"effective_coordination_number": 2.42, "oxygen_bond_angstrom": 2.268, "share_of_its_oxygens_on_Si": 0.75, "share_of_its_oxygens_on_Hf": 0.58}}, "Si_O_Si_bridges": 41, "oxygens_on_one_Si": 15, "O_O_bonds": 1}, "structure_from_the_learned_potentials": {"cell_angstrom": [10.5, 10.5, 28.0], "elements": "Si Si O O Si O Si O Si Si O O O O O O Si O O Si O O Si O O O O O Si O O O O Si O O Si Si O O Si O Si Si O O Si Si O O O O O O Si O O O O O O O Si O O Si O Si Si O O Si O O O Hf Hf O Hf Hf O Hf Hf O O O O O O Hf O O O O O O O O O Hf Hf O O O Hf Hf O O O Hf O O O O Hf O Hf O O Hf Hf O Hf Hf Hf Hf O O O O O Hf O Hf O O O O O Hf O O O Hf Hg O O O Hg Hg O Hg", "tags": "10101111000111100010000110110000000110011110001110101001110001100001000111221222111212212211122122212112111212222121112212112121112222112121112211111111", "positions_angstrom": [[3.48, 3.606, 14.587], [3.743, 7.962, 6.338], [0.353, 3.755, 12.857], [6.683, 7.696, 8.233], [9.399, 7.98, 12.366], [1.274, 7.773, 9.703], [6.233, 9.815, 13.83], [2.716, 5.618, 9.382], [7.82, 4.75, 7.392], [2.595, 2.684, 7.668], [5.491, 1.182, 6.505], [4.734, 2.232, 17.006], [5.702, 6.571, 13.562], [5.201, 0.388, 14.495], [6.468, 10.044, 10.416], [7.615, 5.301, 8.91], [2.109, 6.927, 8.648], [10.08, 1.79, 8.504], [6.062, 6.813, 10.704], [6.416, 6.373, 9.118], [4.412, 10.348, 8.467], [3.906, 3.559, 7.987], [4.159, 0.345, 6.93], [7.528, 0.143, 13.215], [5.552, 8.893, 12.67], [9.396, 4.462, 7.228], [7.03, 2.211, 15.569], [6.149, 3.875, 12.553], [6.806, 7.455, 6.622], [1.114, 6.364, 7.516], [6.284, 1.548, 9.001], [2.072, 2.208, 9.104], [2.573, 7.153, 5.486], [4.028, 4.717, 9.108], [5.128, 5.672, 8.455], [8.678, 2.774, 11.694], [0.002, 8.758, 9.531], [6.64, 1.864, 7.436], [7.368, 5.939, 6.366], [3.459, 3.737, 12.932], [10.155, 2.453, 12.246], [10.276, 6.712, 12.772], [9.039, 0.064, 13.859], [9.496, 8.738, 6.694], [3.752, 9.564, 6.038], [1.523, 3.654, 6.994], [5.536, 1.528, 15.707], [0.756, 1.351, 9.544], [4.472, 4.08, 10.508], [0.493, 5.216, 5.298], [7.83, 7.655, 12.374], [6.892, 3.44, 7.159], [3.231, 5.013, 15.347], [9.544, 8.254, 8.255], [1.056, 6.641, 5.924], [9.679, 8.66, 10.905], [0.707, 10.225, 9.393], [0.538, 1.76, 11.066], [3.296, 7.754, 7.903], [2.926, 1.389, 6.777], [8.011, 1.134, 7.038], [10.038, 1.214, 13.337], [4.732, 3.421, 11.951], [10.473, 7.84, 5.741], [5.292, 7.533, 6.006], [9.605, 1.288, 7.01], [10.063, 10.273, 6.628], [5.331, 0.396, 9.687], [0.107, 3.94, 6.29], [7.954, 8.522, 6.152], [10.096, 2.412, 5.902], [6.243, 7.417, 12.249], [2.503, 3.92, 17.906], [5.612, 9.15, 18.961], [1.982, 3.93, 20.884], [8.702, 0.429, 22.266], [6.962, 3.939, 14.369], [4.7, 7.435, 20.691], [3.455, 0.431, 22.276], [6.116, 2.181, 21.166], [8.157, 7.464, 16.952], [7.885, 9.618, 16.924], [10.057, 5.161, 14.055], [9.953, 3.933, 20.68], [8.498, 0.912, 17.832], [9.952, 0.432, 20.684], [4.751, 2.185, 22.642], [3.031, 6.975, 17.93], [4.701, 0.435, 20.688], [0.869, 5.681, 21.166], [5.934, 5.622, 18.884], [8.974, 3.462, 14.722], [8.171, 3.617, 17.637], [9.95, 7.432, 20.681], [1.981, 7.433, 20.886], [6.034, 2.204, 19.091], [9.999, 2.184, 22.64], [7.559, 9.182, 22.69], [7.558, 5.677, 22.695], [4.85, 7.309, 18.483], [6.116, 9.181, 21.168], [2.451, 2.527, 15.253], [0.34, 1.513, 16.724], [2.308, 2.182, 22.702], [9.835, 7.723, 18.473], [10.271, 0.309, 18.564], [4.203, 1.112, 10.698], [2.31, 9.182, 22.701], [0.483, 6.045, 18.595], [3.454, 7.432, 22.278], [7.231, 0.431, 20.875], [4.701, 3.939, 20.691], [1.981, 0.432, 20.888], [3.11, 0.443, 17.948], [0.868, 2.181, 21.17], [10.192, 9.12, 16.915], [6.29, 3.855, 17.908], [5.285, 7.449, 16.564], [10.0, 9.178, 22.64], [8.705, 7.428, 22.267], [6.868, 6.847, 15.522], [7.558, 2.179, 22.689], [4.972, 0.562, 18.512], [1.855, 5.573, 17.191], [0.867, 9.181, 21.169], [8.992, 2.274, 16.384], [7.231, 3.931, 20.876], [0.731, 9.097, 19.117], [4.978, 2.899, 14.7], [0.932, 1.889, 19.058], [7.228, 7.429, 20.882], [3.454, 3.931, 22.277], [10.0, 5.679, 22.637], [8.704, 3.929, 22.265], [8.1, 5.71, 14.304], [6.083, 0.205, 16.806], [4.751, 5.682, 22.652], [0.505, 5.665, 15.676], [2.308, 5.682, 22.697], [2.185, 2.096, 17.341], [6.956, 8.87, 14.969], [6.272, 4.886, 16.048], [4.753, 9.184, 22.647], [6.114, 5.679, 21.174], [3.558, 7.276, 14.758], [5.019, 1.768, 11.735], [8.528, 9.202, 18.845], [8.813, 0.289, 15.429], [2.17, 0.35, 14.213], [7.693, 1.158, 10.991], [9.697, 9.132, 13.5], [1.377, 8.627, 15.605]]}, "structure_after_r2SCAN": {"cell_angstrom": [10.5, 10.5, 28.0], "elements": "Si Si O O Si O Si O Si Si O O O O O O Si O O Si O O Si O O O O O Si O O O O Si O O Si Si O O Si O Si Si O O Si Si O O O O O O Si O O O O O O O Si O O Si O Si Si O O Si O O O Hf Hf O Hf Hf O Hf Hf O O O O O O Hf O O O O O O O O O Hf Hf O O O Hf Hf O O O Hf O O O O Hf O Hf O O Hf Hf O Hf Hf Hf Hf O O O O O Hf O Hf O O O O O Hf O O O Hf Hg O O O Hg Hg O Hg", "tags": "10101111000111100010000110110000000110011110001110101001110001100001000111221222111212212211122122212112111212222121112212112121112222112121112211111111", "positions_angstrom": [[3.781, 3.076, 14.465], [3.743, 7.962, 6.338], [0.619, 3.431, 12.922], [6.683, 7.696, 8.233], [9.546, 7.655, 12.261], [1.299, 7.778, 9.707], [6.52, 9.416, 13.82], [2.721, 5.619, 9.393], [7.82, 4.75, 7.392], [2.595, 2.684, 7.668], [5.491, 1.182, 6.505], [4.954, 1.746, 16.889], [5.835, 6.27, 13.486], [5.457, -0.016, 14.445], [6.574, 9.984, 10.324], [7.615, 5.301, 8.91], [2.109, 6.927, 8.648], [10.08, 1.79, 8.504], [6.073, 6.702, 10.685], [6.416, 6.373, 9.118], [4.412, 10.348, 8.467], [3.906, 3.559, 7.987], [4.159, 0.345, 6.93], [7.818, -0.28, 13.178], [5.752, 8.627, 12.633], [9.396, 4.462, 7.228], [7.351, 1.795, 15.519], [6.303, 3.754, 12.469], [6.806, 7.455, 6.622], [1.114, 6.364, 7.516], [6.284, 1.548, 9.001], [2.072, 2.208, 9.104], [2.573, 7.153, 5.486], [4.028, 4.717, 9.108], [5.128, 5.672, 8.455], [8.688, 2.478, 12.285], [0.014, 8.737, 9.52], [6.64, 1.864, 7.436], [7.368, 5.939, 6.366], [3.643, 3.405, 12.871], [10.288, 2.149, 12.44], [10.412, 6.345, 12.554], [9.323, -0.359, 13.844], [9.496, 8.738, 6.694], [3.752, 9.564, 6.038], [1.523, 3.654, 6.994], [5.855, 1.101, 15.655], [0.752, 1.33, 9.52], [4.515, 4.038, 10.483], [0.493, 5.216, 5.298], [7.98, 7.313, 12.307], [6.892, 3.44, 7.159], [3.38, 4.45, 15.258], [9.544, 8.254, 8.255], [1.056, 6.641, 5.924], [9.719, 8.554, 10.905], [0.706, 10.205, 9.371], [0.387, 1.686, 11.017], [3.296, 7.754, 7.903], [2.926, 1.389, 6.777], [8.011, 1.134, 7.038], [10.356, 0.774, 13.335], [4.905, 3.3, 11.852], [10.473, 7.84, 5.741], [5.292, 7.533, 6.006], [9.605, 1.288, 7.01], [10.063, 10.273, 6.628], [5.398, 0.338, 9.652], [0.107, 3.94, 6.29], [7.954, 8.522, 6.152], [10.096, 2.412, 5.902], [6.381, 7.158, 12.216], [2.79, 3.413, 17.752], [5.993, 8.557, 18.707], [2.362, 3.3, 20.711], [9.081, -0.201, 22.093], [7.34, 3.434, 14.185], [5.08, 6.805, 20.518], [3.834, -0.199, 22.102], [6.495, 1.551, 20.992], [8.336, 6.922, 16.891], [8.178, 9.116, 16.894], [10.311, 4.892, 13.967], [10.332, 3.303, 20.507], [8.868, 0.39, 17.773], [10.331, -0.198, 20.511], [5.13, 1.554, 22.469], [3.322, 6.407, 17.851], [5.08, -0.195, 20.515], [1.248, 5.051, 20.993], [6.253, 5.063, 18.703], [9.391, 3.188, 14.85], [8.504, 3.128, 17.624], [10.329, 6.802, 20.508], [2.361, 6.803, 20.713], [6.381, 1.594, 18.901], [10.379, 1.554, 22.467], [7.939, 8.552, 22.517], [7.938, 5.047, 22.522], [5.171, 6.731, 18.354], [6.495, 8.551, 20.995], [2.821, 1.865, 15.058], [0.703, 1.029, 16.541], [2.688, 1.552, 22.528], [10.067, 7.132, 18.398], [10.624, -0.31, 18.433], [4.3, 0.975, 10.733], [2.689, 8.552, 22.527], [0.687, 5.425, 18.327], [3.833, 6.801, 22.104], [7.61, -0.199, 20.701], [5.08, 3.309, 20.517], [2.36, -0.199, 20.714], [3.429, -0.174, 17.72], [1.248, 1.551, 20.996], [10.351, 8.562, 16.756], [6.616, 3.288, 17.796], [5.437, 6.867, 16.35], [10.38, 8.548, 22.467], [9.084, 6.798, 22.094], [7.126, 6.345, 15.428], [7.937, 1.549, 22.516], [5.27, -0.026, 18.382], [2.163, 5.081, 17.074], [1.247, 8.55, 20.996], [9.319, 1.808, 16.371], [7.611, 3.301, 20.702], [1.055, 8.445, 18.911], [5.311, 2.466, 14.572], [1.321, 1.272, 18.895], [7.607, 6.799, 20.709], [3.833, 3.301, 22.104], [10.379, 5.049, 22.464], [9.083, 3.299, 22.092], [8.326, 5.294, 14.091], [6.418, -0.226, 16.687], [5.13, 5.052, 22.479], [0.894, 5.709, 15.44], [2.687, 5.052, 22.524], [2.515, 1.561, 17.283], [7.212, 8.416, 14.913], [6.658, 4.379, 15.89], [5.132, 8.554, 22.473], [6.493, 5.049, 21.0], [3.889, 6.683, 14.597], [5.232, 1.662, 11.644], [8.843, 8.662, 18.776], [9.068, -0.142, 15.391], [2.738, -0.341, 14.746], [7.686, 1.079, 11.134], [9.945, 8.681, 13.5], [1.417, 7.925, 15.333]]}, "run_times": ["melt and quench of 2 cells with the learned potential PET-MAD, 64 runs (152 atoms): 1,968 to 5,319 s each on 4 vCPUs (AMD EPYC, Intel Xeon).", "r²SCAN relaxation, 122 runs (152 atoms): 125 to 1,780 s each on 16 vCPUs (AMD EPYC, Intel Xeon).", "HSE06 single point, 4 runs (152 atoms): 335 to 426 s each on 16 vCPUs (AMD EPYC)."]}